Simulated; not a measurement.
{"formula": "WOCl4", "space_group": "I4", "property": "lattice thermal conductivity", "of": {"temperature_K": 300}, "method": {"name": "the phonons' Boltzmann equation with three-phonon, four-phonon and isotope scattering, and wave-like tunnelling between branches, on forces from r²SCAN+rVV10", "program": "The DFT code, phono3py 4.13 and FourPhonon 1.3, with our own scripts for the force constants", "known_error": "In our test of r²SCAN+rVV10 near 300 K on 14 crystals of layers or chains, and none of molecules, it was typically a factor of 1.4 from the measured value, and mostly too high."}, "notes": ["The conductivity is a mean over directions, for the perfect lattice as it is at 0 K, whether or not that survives to this temperature.", "The force constants were fitted to the forces in 244 randomly displaced supercells, with Born charges found by perturbation theory with r²SCAN.", "Across weak bonds the value is the least sure: in three layered crystals, other random supercells moved it by 11 to 24%, and the ratio of the best direction to the worst by up to 37%.", "The strongest bonds set the cubic forces' share, which says little of a loosely held atom.", "The carriers' medians are weighted by the heat that each mode carries, and that of the free path needn't be the product of the other two. These medians follow whichever modes still carry the heat, so more scattering can raise them.", "The carriers' speed along a direction is only its part that way, and the figures that name no direction are of the mean.", "Branches are counted from the lowest at each wavevector.", "The phonons' mesh has 1,666 wavevectors, and a listed mode's share of the heat is that of all its equivalent wavevectors together. The modes nearest Γ also stand for the longer waves that the mesh misses, so their shares, and those of the lowest frequencies, depend on the mesh. The four-phonon rates are sampled at random, so the lifetime and share of a mode that is scattered mostly that way can be far off.", "Tunnelling between branches is in the conductivity, and is left out of the shares of the heat and of the medians.", "Wavevectors q are in the reciprocal axes of the conventional cell.", "The values leave out spin–orbit coupling.", "The remaining notes are on the crystal's structure and ground state.", "The gap of a halide in r²SCAN+rVV10 is typically 25 to 35% too narrow, by our tests."], "caution": "The crystal's structure or ground state is in some doubt; see the notes after the results.", "values": {"conductivity_W_per_m_K": 2.0, "conductivity_by_axis_W_per_m_K": {"a": 0.77, "b": 0.77, "c": 4.5}, "isotopically_pure_conductivity_W_per_m_K": 2.0, "conductivity_in_100_nm_grains_W_per_m_K": 1.7, "conductivity_by_axis_within_one_100_nm_grain_W_per_m_K": {"a": 0.64, "b": 0.64, "c": 3.8}, "frequency_below_which_heat_is_carried_in_100_nm_grains_cm-1": {"50%": 56, "90%": 384}, "percent_of_heat_by_the_lowest_three_branches_in_100_nm_grains": 59, "lattice_thermal_diffusivity_mm2_per_s": 1.3, "isochoric_heat_capacity_MJ_per_m3_K": 1.56, "heat_carriers": {"median_free_path_nm": 8.2, "median_speed_km_per_s": 2.0, "median_lifetime_ps": 3.4, "percent_of_heat_capacity_that_carries_half_the_heat": 3.0}, "heat_carriers_along_the_best_direction": {"median_speed_km_per_s": 3.3, "median_lifetime_ps": 2.8, "percent_of_heat_capacity_that_carries_half_the_heat": 2.2}, "heat_carriers_along_the_worst_direction": {"median_speed_km_per_s": 1.1, "median_lifetime_ps": 8.1, "percent_of_heat_capacity_that_carries_half_the_heat": 0.67}, "frequency_below_which_heat_is_carried_cm-1": {"50%": 52, "90%": 373}, "percent_of_heat_by_frequency_cm-1": {"0 to 100": 75, "100 to 200": 12, "200 to 300": 1, "300 to 400": 4, "400 to 500": 0, "500 to 600": 0, "600 to 700": 0, "700 to 800": 0, "800 to 900": 4, "over 900": 4}, "percent_of_heat_by_branch": {"1": 14, "2": 17, "3": 34, "4": 9, "5": 4, "6": 3, "7 to 18": 20}, "modes_that_carry_the_most_heat": [{"branch": 3, "at": "q = (1/7, 0, 1/17)", "equivalent_wavevectors": 8, "frequency_cm-1": 26, "speed_km_per_s": 4.8, "lifetime_ps": 14, "percent_of_heat": 4.0}, {"branch": 3, "at": "q = (0, 0, 1/17)", "equivalent_wavevectors": 2, "frequency_cm-1": 28, "speed_km_per_s": 5.4, "lifetime_ps": 34, "percent_of_heat": 3.3}, {"branch": 3, "at": "q = (1/7, 0, 2/17)", "equivalent_wavevectors": 8, "frequency_cm-1": 52, "speed_km_per_s": 5.1, "lifetime_ps": 8.8, "percent_of_heat": 2.2}, {"branch": 2, "at": "q = (1/7, 0, 0)", "equivalent_wavevectors": 4, "frequency_cm-1": 10, "speed_km_per_s": 2.3, "lifetime_ps": 53, "percent_of_heat": 2.2}, {"branch": 3, "at": "q = (1/7, 1/7, 1/17)", "equivalent_wavevectors": 8, "frequency_cm-1": 28, "speed_km_per_s": 3.8, "lifetime_ps": 11, "percent_of_heat": 1.8}, {"branch": 3, "at": "q = (1/7, 1/7, 2/17)", "equivalent_wavevectors": 8, "frequency_cm-1": 51, "speed_km_per_s": 5.0, "lifetime_ps": 7.0, "percent_of_heat": 1.6}, {"branch": 3, "at": "q = (1/7, 0, 0)", "equivalent_wavevectors": 4, "frequency_cm-1": 12, "speed_km_per_s": 1.9, "lifetime_ps": 46, "percent_of_heat": 1.3}, {"branch": 3, "at": "q = (2/7, 0, 2/17)", "equivalent_wavevectors": 8, "frequency_cm-1": 52, "speed_km_per_s": 4.7, "lifetime_ps": 5.8, "percent_of_heat": 1.1}], "heat_capacity_weighted_anharmonic_linewidth_percent_of_frequency": 3.6, "cubic_forces_at_classical_thermal_displacements_percent_of_harmonic": 15, "four_phonon_percent_of_heat_carrying_phonons_scattering": 24, "tunnelling_percent_of_conductivity": 5}, "structure": {"cell": {"a": 8.429, "c": 3.901}, "sites": [["W", "2a", 0, 0, 0], ["O", "2a", 0, 0, 0.4438], ["Cl", "8c", 0.0705, 0.7396, 0.9256]], "relaxed_in": "r²SCAN+rVV10", "starting_structure": "a measured one from the Crystallography Open Database"}, "ground_state": {"method": "r²SCAN+rVV10", "program": "dft", "energy_above_hull_meV_per_atom": 0, "magnetic_order": "none"}, "notes_on_the_results": {"notes": ["The conductivity would be 38% higher without four-phonon scattering, and 4% lower in the relaxation-time approximation.", "Our own correction for the longest sound waves, which phono3py's mesh samples poorly, gives 7% of the conductivity.", "The grains' walls are taken to scatter every phonon. The conductivity in grains includes 0.11 W/(m K) of tunnelling, which was calculated again with the walls' scattering added to the modes' widths. The values by axis within one grain include tunnelling.", "Tunnelling isn't calculated again for the mean values without four-phonon scattering and with one isotope of each element, but is held at 0.11 W/(m K).", "By the fitted force constants, the lowest optical mode at Γ is 87 cm⁻¹, moving the atoms mostly perpendicular to c, with 100% of its kinetic energy on Cl; and the lowest mode of the waves that double the cell, at q = (1/2, 1/2, 0), is 25 cm⁻¹, moving the atoms mostly perpendicular to c, with 58% of its kinetic energy on W and 37% on Cl. Under 40 cm⁻¹ the fit can be off by tens of cm⁻¹, and can hide a weak instability. A mode can be low because its atoms are heavy, so these shares needn't show which atom is held most loosely.", "A separate calculation of its harmonic spectrum, by frozen waves, found no imaginary mode at its own wavevectors.", "The remaining notes are on the crystal's structure and ground state.", "Learned potentials relaxed some other structures of this formula and put them higher, and DFT didn't calculate them, so one may still be lower."]}, "run_times": {"this_property": ["Drawing of randomly displaced supercells: 2 s on 4 vCPUs (AMD EPYC).", "r²SCAN+rVV10 single point, 246 runs: from 7 s (18 atoms, 8 k-points) to 20 s (30 atoms, 2×2×2 k-mesh) on 4 vCPUs (AMD EPYC), summing to 47 min.", "r²SCAN+rVV10 single point, 2 runs (30 atoms, 9 k-points): 6 to 8 s each on 16 vCPUs (AMD EPYC).", "r²SCAN DFPT permittivity and Born charges with their ground state (6 atoms, 160 k-points, further k-points of its own for the field's response): 6 s on 16 vCPUs (AMD EPYC).", "phono3py and FourPhonon, phonon Boltzmann transport with three-phonon scattering and randomly sampled four-phonon processes, after a fit of force constants to given forces (6 atoms, 1,666 three-phonon q-points): 2.4 min on 16 vCPUs (AMD EPYC).", "Together these used 3.8 vCPU-hours."]}}